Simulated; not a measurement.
{"formula": "Tl5LaBr8", "space_group": "I-4", "property": "Bader charges", "method": {"name": "r²SCAN+rVV10, with Bader's analysis of the density", "program": "our DFT code", "known_error": "In our tests on over 100 crystals, our DFT code's and VASP's mean charges of an element differed by 0.01 e in the median, and by about 0.3 e at most, in perchlorates, where our DFT code's match a calculation with all the electrons."}, "notes": ["A Bader charge is not an oxidation state: in a salt it's usually smaller, and in an alloy it also counts how the atoms share the space.", "Our own script averages the atoms' charges, and gives any maximum of the density on a bond between two like atoms of a non-metal or metalloid to those atoms.", "The values leave out spin–orbit coupling.", "The remaining notes are on the crystal's structure and ground state.", "Without spin–orbit coupling, the gap in r²SCAN+rVV10 of a halide of Tl or Pb is typically about 10% too narrow.", "With spin–orbit coupling a gap in r²SCAN+rVV10 is usually too narrow, so it needn't be nearer the real one than the gap without."], "values": {"mean_charges_e": {"Tl": 0.69, "La": 2.02, "Br": -0.68}, "mean_basin_volumes_Å3": {"Tl": 30.7, "La": 21.4, "Br": 34.5}}, "structure": {"cell": {"a": 9.593, "c": 9.794}, "sites": [["Tl", "2a", 0, 0, 0], ["Tl", "8g", 0.1166, 0.2581, 0.6397], ["La", "2c", 0, 0.5, 0.25], ["Br", "8g", 0.0689, 0.3298, 0.983], ["Br", "8g", 0.073, 0.199, 0.3189]], "relaxed_in": "r²SCAN+rVV10", "starting_structure": "a calculated one from the Alexandria database"}, "ground_state": {"method": "r²SCAN+rVV10", "program": "our DFT code", "energy_above_hull_meV_per_atom": 16, "magnetic_order": "none"}, "run_times": {"this_property": ["Our DFT code, r²SCAN+rVV10 single point with Bader charges (14 atoms, 96 k-points): 55 s on 4 vCPUs (Intel Xeon)."]}}